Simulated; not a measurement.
{"formula": "TaW", "space_group": "Fd-3m", "property": "orbital make-up of the electronic states", "method": {"name": "r²SCAN, with Löwdin's projections of the states", "program": "our DFT code", "known_error": "In our tests on 61 crystals, our DFT code and VASP agreed within 0.05 eV on a centre and 1 point on a share nine times in ten, but another choice of orbitals often changes a share by 10 to 60% of itself, and typically moves a centre by 0.1 eV, or by 0.3 for an early metal's d and 0.7 for a metal's p."}, "notes": ["Our DFT code projects the states on free atoms' orbitals, made orthogonal by Löwdin's method, and our own script averages over energy, so counts and shares are approximate.", "A shell's centre is the mean energy of the middle 80% of its filled states, over all its element's atoms, and its marks are the means around their 10% and 90% points. Its count includes its share of the bonds, so a formally empty shell has one too.", "Energies are from the Fermi level, and states are counted down to −17 eV. A shell may have gaps between its marks, so its centre is a mean and needn't be a level. Weight in a distant band can pull a mark far out, and the centre too.", "Densities of states are of both spins, and are converged to about 5%, except beside narrow peaks and in dips. Those at the Fermi level are averaged over about 0.1 eV, so beside a steep edge they take in its tail.", "The rest of the states lies in shells that aren't named, such as most elements' outer s, or in no orbital, as between the atoms. Most metals' empty p shells aren't projected on, so their neighbours' counts and shares take in part of that weight.", "These states are calculated without spin–orbit coupling, which would split Ta 5d and W 5d."], "structure": {"origin_choice": 2, "cell": {"a": 6.449}, "sites": [["Ta", "8a", 0.125, 0.125, 0.125], ["W", "8b", 0.375, 0.375, 0.375]], "relaxed_in": "r²SCAN", "starting_structure": "an ordered model of a disordered alloy, made by putting other elements into a structure from the Materials Project or the Crystallography Open Database and relaxing it with the learned potential PET-OMat"}, "values": {"filled_shells": {"Ta 5d": {"electrons_per_atom": 4.1, "centre_eV": -2.07, "lower_mark_eV": -4.4, "upper_mark_eV": -0.4}, "W 5d": {"electrons_per_atom": 4.9, "centre_eV": -2.28, "lower_mark_eV": -4.3, "upper_mark_eV": -0.7}}, "states_at_the_fermi_level_per_eV_per_atom": 0.73, "mean_states_per_eV_per_atom_in_ranges_from_the_fermi_level": {"−1.5 to 0 eV": 1.23, "−0.3 to 0 eV": 0.84, "0 to 0.3 eV": 0.6, "0 to 1.5 eV": 0.4}, "shares_at_the_fermi_level_percent": {"Ta 5d": 52, "W 5d": 32, "the rest": 15}, "states_at_the_fermi_level_per_eV_per_atom_of_its_element": {"Ta 5d": 0.76, "W 5d": 0.47}}, "ground_state": {"method": "r²SCAN", "program": "our DFT code", "energy_above_hull_meV_per_atom": 39, "magnetic_order": "none"}, "notes_on_the_results": {"notes": ["Within 1.5 eV of the Fermi level the density of states, per eV and atom and averaged over about 0.1 eV, is highest (1.46) at −0.75 eV. It stays above half of that from −2.48 to −0.03 eV. Within 1.5 eV of the Fermi level it is lowest (0.26) at +0.70 eV.", "The remaining notes are on the crystal's structure and ground state.", "The crystal lies 39 meV per atom above another structure of this formula, one from OQMD in space group Imma."]}, "run_times": {"this_property": ["Our DFT code, r²SCAN single point with density of states (4 atoms, 10×10×10 k-mesh, 18×18×18 k-mesh for the density of states): 10 s on 4 vCPUs (AMD EPYC)."]}}